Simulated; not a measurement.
{"formula": "Sr2Ag4Ga3Al", "space_group": "P-4m2", "property": "orbital make-up of the electronic states", "method": {"name": "r²SCAN, with Löwdin's projections of the states", "program": "our DFT code", "known_error": "In our tests on 61 crystals, our DFT code and VASP agreed within 0.05 eV on a centre and 1 point on a share nine times in ten, but another choice of orbitals often changes a share by 10 to 60% of itself, and typically moves a centre by 0.1 eV, or by 0.3 for an early metal's d and 0.7 for a metal's p."}, "notes": ["Our DFT code projects the states on free atoms' orbitals, made orthogonal by Löwdin's method, and our own script averages over energy, so counts and shares are approximate.", "A shell's centre is the mean energy of the middle 80% of its filled states, over all its element's atoms, and its marks are the means around their 10% and 90% points. Its count includes its share of the bonds, so a formally empty shell has one too.", "Energies are from the Fermi level, and states are counted down to −12 eV, or −17 for Ga 4s, Ga 4p and Al 3p. A shell may have gaps between its marks, so its centre is a mean and needn't be a level. Weight in a distant band can pull a mark far out, and the centre too.", "Densities of states are of both spins, and are converged to about 5%, except beside narrow peaks and in dips. Those at the Fermi level are averaged over about 0.1 eV, so beside a steep edge they take in its tail.", "The rest of the states lies in shells that aren't named, such as most elements' outer s, or in no orbital, as between the atoms. Most metals' empty p shells aren't projected on, so their neighbours' counts and shares take in part of that weight.", "The empty d shell of Sr is projected on for the shares, and not for the counts.", "The d shell of Sr is wide enough to take in part of the neighbours' states, so its weight at the Fermi level can be too high."], "structure": {"cell": {"a": 4.46, "c": 10.965}, "sites": [["Sr", "2g", 0, 0.5, 0.248], ["Ag", "1a", 0, 0, 0], ["Ag", "1b", 0.5, 0.5, 0], ["Ag", "2g", 0, 0.5, 0.6322], ["Ga", "1c", 0.5, 0.5, 0.5], ["Ga", "2g", 0, 0.5, 0.8725], ["Al", "1d", 0, 0, 0.5]], "relaxed_in": "r²SCAN", "starting_structure": "a calculated one from the Alexandria database"}, "values": {"filled_shells": {"Ag 4d": {"electrons_per_atom": 9.7, "centre_eV": -5.3, "lower_mark_eV": -6.1, "upper_mark_eV": -4.4}, "Ga 4s": {"electrons_per_atom": 1.5, "centre_eV": -6.24, "lower_mark_eV": -8.1, "upper_mark_eV": -1.7}, "Ga 4p": {"electrons_per_atom": 2.7, "centre_eV": -2.28, "lower_mark_eV": -5.8, "upper_mark_eV": -0.3}, "Al 3p": {"electrons_per_atom": 2.4, "centre_eV": -2.56, "lower_mark_eV": -6.7, "upper_mark_eV": -0.3}}, "states_at_the_fermi_level_per_eV_per_atom": 0.44, "mean_states_per_eV_per_atom_in_ranges_from_the_fermi_level": {"−1.5 to 0 eV": 0.45, "−0.3 to 0 eV": 0.5, "0 to 0.3 eV": 0.44, "0 to 1.5 eV": 0.38}, "shares_at_the_fermi_level_percent": {"Ga 4p": 46, "Sr 4d": 24, "Al 3p": 11, "Ag 4d": 6, "Ga 4s": 3, "the rest": 10}, "states_at_the_fermi_level_per_eV_per_atom_of_its_element": {"Sr 4d": 0.53, "Ag 4d": 0.07, "Ga 4s": 0.043, "Ga 4p": 0.67, "Al 3p": 0.48}}, "ground_state": {"method": "r²SCAN", "program": "our DFT code", "energy_above_hull_meV_per_atom": 57, "magnetic_order": "none"}, "notes_on_the_results": {"notes": ["Within 1.5 eV of the Fermi level the density of states, per eV and atom and averaged over about 0.1 eV, is highest (0.55) at −0.40 eV. Within 1.5 eV of the Fermi level it is lowest (0.32) at +1.25 eV."]}, "run_times": {"this_property": ["Our DFT code, r²SCAN single point with density of states, 2 runs (10 atoms, 256 k-points, 1,350-point k-mesh for the density of states): 35 s each on 16 vCPUs (AMD EPYC).", "Of these, the runs added for the analysis of the shells (methods run: r²SCAN) used 9.3 vCPU-minutes.", "Of these, the runs added for the analysis of the Fermi level (methods run: r²SCAN) used 9.3 vCPU-minutes.", "A calculation may also rest on runs that weren't added for it."]}}